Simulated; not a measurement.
{"material": "MoIr on CdTe(110)", "family": "metallic compounds on III–V and II–VI semiconductors", "design": {"semiconductor": "CdTe", "face": "(110)", "contact": "MoIr"}, "name": "MoIr on CdTe(110)", "semiconductor": "CdTe", "semiconductor_face": "(110)", "contact": "MoIr", "contact_structure": "relaxed from COD 1523679", "contact_space_group": "Pmma", "spin": "none, so any magnetic order is left out", "terminating_element": null, "segregated_element": null, "method": "Periodic cells of alternating semiconductor and contact, each with two interfaces and its own orientation of the contact, which takes the strain. The learned potential PET-MAD chose each cell's endings and arrangement. Our DFT code then relaxed all but the semiconductor's middle in r²SCAN (PAW, 480 eV). A barrier joins r²SCAN's Fermi level to the bulk's HSE06 band edges through the electrostatic potential in that middle, with spin–orbit coupling in the valence edge. It and the interface energy are means of the cell's two interfaces. The interface energy is against the bulk semiconductor and the strained contact, whose strain energy is the learned potential's, at the chemical potentials given, which are in the middle of any range that is left free, and against the pure element for any added atoms. That with no reservoir has each cell at the potentials that favour it least, of those that the two crystals allow. A relaxation has settled once its forces are under 0.12 eV/Å and the next step promises under 0.03 eV, or once they are under 0.35 eV/Å and two steps have gained under 0.03 eV.", "check_against_measurements": {"summary": "This method failed its comparison with measurements on such contacts. Against 47 published barriers of cleanly laid contacts on III–V crystals, nearly all pure metals and two on an antimony-covered face, it was 0.30 eV off (root mean square), and 0.19 eV too low on average. The difference between two contacts on one crystal was 0.22 eV off, which is worse than the 0.17 eV of predicting none, though the difference between two semiconductors under one metal did beat that. These compounds, the ordered alloys and interface energies are unchecked. So these values are this method's, and aren't known to be a real contact's.", "properties": {}}, "notes": ["with one cell, the barrier is that of the arrangement found, and another search could give a different one", "every interface is clean and at 0 K; the search lets the outer 3 to 4 Å of each crystal mix, which for a reactive metal can take up most or all of the contact, as that may be only 11 Å thick", "the search is short and can miss the lowest arrangement, and the barriers have no image lowering or band bending", "the k-mesh is shifted to leave out the zone's centre, so states at a band's very edge aren't sampled; a negative barrier means that the Fermi level lies in the band, and its size is rough", "VASP supplied the band edges' small steps from the k-mesh to the true extrema, and the spin–orbit shift", "the comparison with measurements above has no II–VI crystal; in a separate one, electron barriers on ZnS, ZnTe and CdTe were nearly 0.4 eV too low"], "caution": "Some of these results are doubtful; see the notes after them.", "electron_barrier_eV": -0.09, "hole_barrier_eV": 1.34, "hse06_band_gap_eV": 1.24, "interface_energy_J_per_m2": 1.56, "interface_energy_with_no_reservoir_J_per_m2": 2.01, "values_are": "means over the cells", "cells_without_a_result": 0, "barrier_standard_error_eV": 0.14, "barrier_standard_error_is": "from the 0.14 eV by which such a contact's cells usually scatter", "chemical_potentials_against_the_elements_eV": {"Cd": -0.57, "Te": -0.57, "Mo": -0.34, "Ir": -0.34}, "cells": [{"contact_face": "(101)", "contact_strains_percent": [0.9, 0.2], "area_angstrom2": 91.3, "formula": "Cd36Ir50Mo40Te39", "electron_barrier_eV": -0.09, "hole_barrier_eV": 1.34, "interface_energy_J_per_m2": 1.56, "k_mesh": [4, 2, 1], "largest_force_eV_per_angstrom": 0.081, "relaxation_settled": true, "thickest_mixed_layer_angstrom": 0.0, "contact_atoms": 90, "contact_atoms_over_3.6_angstrom_from_the_semiconductors": 63, "structure_from_the_learned_potential": {"lattice_angstrom": [[0.0, 6.561, 0.0], [-13.917, 0.0, 0.0], [1.255, -1.842, 42.776]], "species": ["Ir", "Ir", "Ir", "Ir", "Ir", "Mo", "Mo", "Mo", "Mo", "Mo", "Mo", "Mo", "Mo", "Mo", "Mo", "Ir", "Ir", "Ir", "Ir", "Ir", "Ir", "Ir", "Ir", "Ir", "Ir", "Cd", "Cd", "Cd", "Te", "Te", "Te", "Te", "Te", "Te", "Te", "Cd", "Cd", "Cd", "Te", "Te", "Te", "Cd", "Cd", "Cd", "Te", "Te", "Te", "Cd", "Cd", "Cd", "Te", "Te", "Te", "Cd", "Cd", "Cd", "Te", "Te", "Te", "Cd", "Cd", "Cd", "Te", "Te", "Te", "Cd", "Cd", "Cd", "Te", "Te", "Te", "Cd", "Cd", "Cd", "Te", "Te", "Te", "Cd", "Cd", "Cd", "Te", "Cd", "Cd", "Te", "Cd", "Te", "Cd", "Cd", "Te", "Cd", "Te", "Te", "Te", "Te", "Cd", "Te", "Te", "Cd", "Cd", "Te", "Ir", "Ir", "Ir", "Ir", "Ir", "Ir", "Ir", "Ir", "Ir", "Ir", "Mo", "Mo", "Mo", "Mo", "Mo", "Mo", "Mo", "Mo", "Mo", "Mo", "Ir", "Ir", "Ir", "Ir", "Ir", "Ir", "Ir", "Ir", "Ir", "Ir", "Mo", "Mo", "Mo", "Mo", "Mo", "Mo", "Mo", "Mo", "Mo", "Mo", "Ir", "Ir", "Ir", "Ir", "Ir", "Ir", "Ir", "Ir", "Ir", "Ir", "Mo", "Mo", "Mo", "Mo", "Mo", "Mo", "Mo", "Mo", "Mo", "Mo", "Ir", "Ir", "Ir", "Ir", "Ir"], "cartesian_positions_angstrom": [[-3.654, 0.159, -16.773], [-6.443, 0.154, -16.766], [-0.868, 0.149, -16.761], [-12.004, 0.135, -16.751], [-9.227, 0.145, -16.737], [-5.044, 4.703, -15.657], [-13.411, 4.683, -15.652], [-2.27, 4.706, -15.605], [-10.592, 4.677, -15.592], [-7.834, 4.692, -15.589], [-2.266, 1.945, -15.094], [-10.598, 1.922, -15.082], [-7.836, 1.955, -15.083], [-13.388, 1.876, -15.053], [-5.046, 1.978, -15.034], [-3.669, 6.483, -14.064], [-6.424, 6.479, -14.063], [-0.88, 6.447, -14.021], [-12.021, 6.421, -14.011], [-9.204, 6.452, -13.972], [-12.033, 3.634, -13.643], [-0.844, 3.613, -13.639], [-3.646, 3.667, -13.602], [-6.438, 3.673, -13.602], [-9.235, 3.606, -13.553], [-2.333, 1.665, -12.128], [-10.857, 1.667, -12.093], [-7.564, 1.654, -12.096], [-5.04, 5.373, -11.997], [-1.239, 5.268, -11.634], [-12.042, 5.243, -11.597], [-8.939, 5.299, -11.562], [-11.552, 1.72, -9.299], [-6.95, 1.722, -9.322], [-2.347, 1.658, -9.298], [-4.67, 0.042, -9.234], [-13.878, 0.095, -9.184], [-9.252, 0.143, -8.919], [-0.002, 4.922, -6.977], [-9.259, 4.848, -6.878], [-4.625, 4.932, -6.987], [-11.619, 3.302, -6.92], [-6.902, 3.291, -6.923], [-2.318, 3.298, -6.939], [-11.598, 1.64, -4.639], [-6.959, 1.64, -4.639], [-2.32, 1.64, -4.639], [-9.278, 0.0, -4.639], [-4.639, 0.0, -4.639], [0.0, 0.0, -4.639], [-9.278, 4.92, -2.32], [-4.639, 4.92, -2.32], [0.0, 4.92, -2.32], [-6.959, 3.28, -2.32], [-2.32, 3.28, -2.32], [-11.598, 3.28, -2.32], [-6.959, 1.64, 0.0], [-2.32, 1.64, 0.0], [-11.598, 1.64, 0.0], [-4.639, 0.0, 0.0], [0.0, 0.0, 0.0], [-9.278, 0.0, 0.0], [-4.639, 4.92, 2.32], [0.0, 4.92, 2.32], [-9.278, 4.92, 2.32], [-2.32, 3.28, 2.32], [-11.598, 3.28, 2.32], [-6.959, 3.28, 2.32], [-2.32, 1.64, 4.639], [-11.598, 1.64, 4.639], [-6.959, 1.64, 4.639], [0.0, 0.0, 4.639], [-9.278, 0.0, 4.639], [-4.639, 0.0, 4.639], [0.022, 4.912, 6.963], [-9.268, 4.948, 6.997], [-4.671, 4.937, 6.977], [-11.559, 3.292, 6.926], [-6.978, 3.27, 6.95], [-2.334, 3.353, 6.864], [-2.299, 1.627, 9.134], [-4.66, 0.077, 9.24], [-13.902, 6.58, 9.229], [-11.588, 1.624, 9.264], [-9.267, 6.548, 9.341], [-6.984, 1.678, 9.34], [-2.246, 3.448, 11.198], [-11.692, 3.299, 11.482], [-4.515, 5.043, 11.59], [-6.848, 3.318, 11.641], [-9.322, 4.867, 11.652], [-13.898, 5.063, 11.663], [-5.206, 1.944, 13.81], [-2.157, 1.918, 13.816], [-10.337, 5.53, 14.223], [-9.023, 1.88, 14.183], [-12.418, 1.843, 14.218], [-3.707, 5.553, 14.337], [-0.647, 5.592, 14.369], [-6.86, 5.528, 14.671], [-10.746, 3.442, 15.807], [-2.39, 3.588, 15.832], [-5.209, 3.567, 15.845], [-7.96, 3.509, 15.899], [-13.544, 3.54, 15.903], [-5.194, 0.79, 16.268], [-2.387, 0.764, 16.274], [-10.756, 0.721, 16.283], [-7.961, 0.762, 16.355], [-13.536, 0.725, 16.375], [-12.125, 5.218, 17.314], [-9.372, 5.225, 17.351], [-3.805, 5.27, 17.379], [-1.027, 5.258, 17.386], [-6.567, 5.259, 17.458], [-3.789, 2.551, 17.852], [-1.01, 2.519, 17.898], [-6.573, 2.537, 17.912], [-9.385, 2.51, 17.935], [-12.134, 2.506, 17.937], [-10.75, 0.481, 19.029], [-2.409, 0.506, 19.022], [-5.178, 0.51, 19.03], [-7.969, 0.498, 19.057], [-13.535, 0.492, 19.058], [-10.756, 4.34, 19.51], [-13.531, 4.333, 19.509], [-2.404, 4.335, 19.525], [-5.173, 4.332, 19.543], [-7.98, 4.329, 19.534], [-12.139, 2.261, 20.643], [-1.006, 2.267, 20.631], [-3.788, 2.258, 20.635], [-6.577, 2.268, 20.639], [-9.368, 2.259, 20.65], [-12.138, 6.1, 21.174], [-1.012, 6.105, 21.167], [-3.788, 6.106, 21.171], [-6.57, 6.103, 21.178], [-9.362, 6.102, 21.18], [-10.749, 4.046, 22.29], [-13.535, 4.049, 22.282], [-2.399, 4.049, 22.286], [-5.185, 4.048, 22.294], [-7.969, 4.047, 22.296], [-10.752, 1.314, 22.79], [-13.536, 1.314, 22.779], [-2.4, 1.318, 22.777], [-5.186, 1.318, 22.78], [-7.968, 1.315, 22.781], [-12.14, 5.824, 23.893], [-1.006, 5.823, 23.886], [-3.792, 5.827, 23.887], [-6.577, 5.822, 23.895], [-9.358, 5.822, 23.898], [-12.14, 3.096, 24.427], [-1.008, 3.093, 24.435], [-3.79, 3.101, 24.424], [-6.571, 3.096, 24.44], [-9.355, 3.094, 24.443], [-10.754, 1.024, 25.558], [-13.531, 1.029, 25.547], [-2.402, 1.032, 25.55], [-5.184, 1.031, 25.555], [-7.97, 1.031, 25.548]]}, "structure_relaxed_in_r2scan": {"lattice_angstrom": [[0.0, 6.561, 0.0], [-13.917, 0.0, 0.0], [1.242, -1.867, 42.759]], "species": ["Ir", "Ir", "Ir", "Ir", "Ir", "Mo", "Mo", "Mo", "Mo", "Mo", "Mo", "Mo", "Mo", "Mo", "Mo", "Ir", "Ir", "Ir", "Ir", "Ir", "Ir", "Ir", "Ir", "Ir", "Ir", "Cd", "Cd", "Cd", "Te", "Te", "Te", "Te", "Te", "Te", "Te", "Cd", "Cd", "Cd", "Te", "Te", "Te", "Cd", "Cd", "Cd", "Te", "Te", "Te", "Cd", "Cd", "Cd", "Te", "Te", "Te", "Cd", "Cd", "Cd", "Te", "Te", "Te", "Cd", "Cd", "Cd", "Te", "Te", "Te", "Cd", "Cd", "Cd", "Te", "Te", "Te", "Cd", "Cd", "Cd", "Te", "Te", "Te", "Cd", "Cd", "Cd", "Te", "Cd", "Cd", "Te", "Cd", "Te", "Cd", "Cd", "Te", "Cd", "Te", "Te", "Te", "Te", "Cd", "Te", "Te", "Cd", "Cd", "Te", "Ir", "Ir", "Ir", "Ir", "Ir", "Ir", "Ir", "Ir", "Ir", "Ir", "Mo", "Mo", "Mo", "Mo", "Mo", "Mo", "Mo", "Mo", "Mo", "Mo", "Ir", "Ir", "Ir", "Ir", "Ir", "Ir", "Ir", "Ir", "Ir", "Ir", "Mo", "Mo", "Mo", "Mo", "Mo", "Mo", "Mo", "Mo", "Mo", "Mo", "Ir", "Ir", "Ir", "Ir", "Ir", "Ir", "Ir", "Ir", "Ir", "Ir", "Mo", "Mo", "Mo", "Mo", "Mo", "Mo", "Mo", "Mo", "Mo", "Mo", "Ir", "Ir", "Ir", "Ir", "Ir"], "cartesian_positions_angstrom": [[-3.638, 0.17, -16.778], [-6.438, 0.17, -16.772], [-0.863, 0.157, -16.763], [-11.995, 0.141, -16.745], [-9.218, 0.154, -16.751], [-5.033, 4.729, -15.696], [-13.419, 4.7, -15.632], [-2.273, 4.719, -15.598], [-10.578, 4.689, -15.583], [-7.812, 4.718, -15.599], [-2.244, 1.918, -15.08], [-10.596, 1.906, -15.065], [-7.837, 1.928, -15.067], [-13.386, 1.878, -15.035], [-5.039, 1.961, -15.047], [-3.67, 6.488, -14.038], [-6.406, 6.484, -14.041], [-0.876, 6.448, -13.992], [-12.001, 6.424, -13.967], [-9.194, 6.44, -13.967], [-12.016, 3.63, -13.654], [-0.858, 3.599, -13.633], [-3.655, 3.645, -13.624], [-6.416, 3.659, -13.636], [-9.214, 3.587, -13.569], [-2.365, 1.621, -12.162], [-10.779, 1.658, -12.13], [-7.584, 1.608, -12.143], [-5.027, 5.36, -11.996], [-1.198, 5.259, -11.59], [-12.021, 5.22, -11.567], [-8.993, 5.233, -11.514], [-11.582, 1.724, -9.319], [-6.965, 1.72, -9.332], [-2.393, 1.688, -9.302], [-4.693, 0.019, -9.29], [-13.928, 0.117, -9.198], [-9.27, 0.16, -8.923], [-0.011, 4.924, -6.966], [-9.27, 4.848, -6.869], [-4.644, 4.942, -6.974], [-11.626, 3.293, -6.954], [-6.913, 3.281, -6.956], [-2.342, 3.306, -6.959], [-11.598, 1.64, -4.639], [-6.959, 1.64, -4.639], [-2.32, 1.64, -4.639], [-9.278, 0.0, -4.639], [-4.639, 0.0, -4.639], [0.0, 0.0, -4.639], [-9.278, 4.92, -2.32], [-4.639, 4.92, -2.32], [0.0, 4.92, -2.32], [-6.959, 3.28, -2.32], [-2.32, 3.28, -2.32], [-11.598, 3.28, -2.32], [-6.959, 1.64, 0.0], [-2.32, 1.64, 0.0], [-11.598, 1.64, 0.0], [-4.639, 0.0, 0.0], [0.0, 0.0, 0.0], [-9.278, 0.0, 0.0], [-4.639, 4.92, 2.32], [0.0, 4.92, 2.32], [-9.278, 4.92, 2.32], [-2.32, 3.28, 2.32], [-11.598, 3.28, 2.32], [-6.959, 3.28, 2.32], [-2.32, 1.64, 4.639], [-11.598, 1.64, 4.639], [-6.959, 1.64, 4.639], [0.0, 0.0, 4.639], [-9.278, 0.0, 4.639], [-4.639, 0.0, 4.639], [0.031, 4.922, 6.95], [-9.261, 4.953, 6.978], [-4.658, 4.944, 6.963], [-11.558, 3.291, 6.951], [-6.969, 3.273, 6.97], [-2.32, 3.35, 6.889], [-2.274, 1.66, 9.156], [-4.645, 0.114, 9.226], [-13.89, 6.579, 9.248], [-11.582, 1.638, 9.272], [-9.26, 6.564, 9.337], [-6.973, 1.705, 9.348], [-2.212, 3.527, 11.22], [-11.669, 3.286, 11.553], [-4.493, 5.117, 11.564], [-6.794, 3.386, 11.674], [-9.297, 4.86, 11.599], [-13.849, 5.1, 11.67], [-5.172, 1.965, 13.816], [-2.222, 1.988, 13.804], [-10.286, 5.542, 14.225], [-9.091, 1.916, 14.209], [-12.46, 1.872, 14.213], [-3.753, 5.56, 14.399], [-0.702, 5.61, 14.43], [-6.911, 5.521, 14.693], [-10.778, 3.422, 15.823], [-2.394, 3.583, 15.877], [-5.194, 3.571, 15.874], [-7.975, 3.498, 15.931], [-13.547, 3.55, 15.943], [-5.181, 0.769, 16.287], [-2.398, 0.736, 16.285], [-10.762, 0.698, 16.293], [-7.975, 0.761, 16.358], [-13.535, 0.712, 16.37], [-12.146, 5.224, 17.327], [-9.37, 5.218, 17.331], [-3.792, 5.262, 17.386], [-1.023, 5.27, 17.383], [-6.564, 5.263, 17.467], [-3.805, 2.534, 17.858], [-1.002, 2.486, 17.921], [-6.576, 2.51, 17.922], [-9.401, 2.469, 17.946], [-12.137, 2.471, 17.953], [-10.757, 0.463, 19.06], [-2.41, 0.498, 19.051], [-5.178, 0.491, 19.056], [-7.978, 0.47, 19.073], [-13.538, 0.468, 19.083], [-10.753, 4.318, 19.486], [-13.531, 4.312, 19.51], [-2.404, 4.32, 19.516], [-5.182, 4.316, 19.534], [-7.986, 4.309, 19.522], [-12.142, 2.26, 20.642], [-1.009, 2.268, 20.632], [-3.798, 2.256, 20.641], [-6.585, 2.254, 20.645], [-9.37, 2.255, 20.644], [-12.143, 6.069, 21.195], [-1.019, 6.08, 21.187], [-3.796, 6.092, 21.185], [-6.578, 6.076, 21.187], [-9.363, 6.074, 21.193], [-10.754, 4.026, 22.298], [-13.54, 4.027, 22.299], [-2.4, 4.035, 22.3], [-5.193, 4.035, 22.306], [-7.975, 4.026, 22.305], [-10.752, 1.297, 22.771], [-13.535, 1.299, 22.763], [-2.402, 1.306, 22.76], [-5.191, 1.308, 22.758], [-7.973, 1.297, 22.77], [-12.142, 5.808, 23.876], [-1.008, 5.817, 23.867], [-3.795, 5.824, 23.871], [-6.587, 5.813, 23.874], [-9.37, 5.804, 23.879], [-12.144, 3.067, 24.426], [-1.012, 3.063, 24.43], [-3.796, 3.069, 24.42], [-6.58, 3.067, 24.431], [-9.363, 3.06, 24.438], [-10.755, 1.001, 25.562], [-13.536, 1.012, 25.553], [-2.407, 1.02, 25.556], [-5.186, 1.018, 25.559], [-7.97, 1.013, 25.557]]}}], "notes_on_the_results": {"notes": ["at electron barriers under 0.12 eV the Fermi level is inside r²SCAN's own conduction band, whose electrons may hold the barrier up", "the search could add or remove atoms at the chemical potentials given, as if from a reservoir, and the interface energy includes what that gained; had the two crystals been their only source, with pure elements left over, the same cells would give 2.01 J/m², or less if those elements reacted in turn", "the calculated gap is 0.2 to 0.4 eV narrower than the measured one"]}, "run_times": ["structure search with the learned potential PET-MAD (165 atoms): 583 s on 16 vCPUs (Intel Xeon).", "r²SCAN relaxation in our DFT code (165 atoms): 234 s on 60 vCPUs (AMD EPYC).", "r²SCAN single point in our DFT code (165 atoms): 370 s on 60 vCPUs (AMD EPYC)."]}